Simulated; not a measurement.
{"formula": "Na2AuSb", "space_group": "Cmcm", "property": "orbital make-up of the electronic states", "method": {"name": "r²SCAN+rVV10, with Löwdin's projections of the states", "program": "our DFT code", "known_error": "In our tests on 61 crystals, our DFT code and VASP agreed within 0.05 eV on a centre and 1 point on a share nine times in ten, but another choice of orbitals often changes a share by 10 to 60% of itself, and typically moves a centre by 0.1 eV, or by 0.3 for an early metal's d and 0.7 for a metal's p."}, "notes": ["Our DFT code projects the states on free atoms' orbitals, made orthogonal by Löwdin's method, and our own script averages over energy, so counts and shares are approximate.", "A shell's centre is the mean energy of the middle 80% of its filled states, over all its element's atoms, and its marks are the means around their 10% and 90% points. Its count includes its share of the bonds, so a formally empty shell has one too.", "Energies are from the valence-band top, and states are counted down to −12 eV, or −17 for Sb 5s and Sb 5p. A shell may have gaps between its marks, so its centre is a mean and needn't be a level. Weight in a distant band can pull a mark far out, and the centre too.", "The shares of the highest filled and the lowest empty state are means over any states that are degenerate with them. Those within 0.3 eV can differ, since a flatter band nearby can outweigh that state.", "These states are calculated without spin–orbit coupling, which would split Au 5d and Sb 5p.", "The remaining notes are on the crystal's structure and ground state.", "Without spin–orbit coupling, a narrow gap in r²SCAN+rVV10 of a compound of Sb, Te, Hg or Tl can be too wide as well as too narrow.", "With spin–orbit coupling a gap in r²SCAN+rVV10 is usually too narrow, so it needn't be nearer the real one than the gap without."], "caution": "Some of these results are doubtful; see the notes after them.", "values": {"filled_shells": {"Au 5d": {"electrons_per_atom": 9.8, "centre_eV": -4.06, "lower_mark_eV": -5.1, "upper_mark_eV": -2.9}, "Sb 5s": {"electrons_per_atom": 1.7, "centre_eV": -8.83, "lower_mark_eV": -9.8, "upper_mark_eV": -4.3}, "Sb 5p": {"electrons_per_atom": 4.3, "centre_eV": -1.85, "lower_mark_eV": -4.6, "upper_mark_eV": -0.5}}, "shares_within_0.3_eV_of_the_valence_band_top_percent": {"Sb 5p": 58, "Au 5d": 25, "the rest": 16}, "shares_within_0.3_eV_of_the_conduction_band_bottom_percent": {"Sb 5p": 6, "Sb 5s": 2, "Au 5d": 1, "the rest": 91}, "shares_of_the_highest_filled_state_percent": {"Sb 5p": 86, "Au 5d": 9, "the rest": 4}, "shares_of_the_lowest_empty_state_percent": {"the rest": 100}}, "structure": {"cell": {"a": 9.181, "b": 7.519, "c": 5.82}, "sites": [["Na", "8g", 0.1784, 0.3365, 0.25], ["Au", "4a", 0, 0, 0], ["Sb", "4c", 0, 0.7019, 0.25]], "relaxed_in": "r²SCAN+rVV10", "starting_structure": "a measured one from the Crystallography Open Database"}, "ground_state": {"method": "r²SCAN+rVV10", "program": "our DFT code", "energy_above_hull_meV_per_atom": 0, "magnetic_order": "none"}, "notes_on_the_results": {"notes": ["The rest of the states lies in shells that aren't named, such as most elements' outer s, or in no orbital, as between the atoms. At the conduction-band bottom it is so large that the named shells are a poor description. Most metals' empty p shells aren't projected on, so their neighbours' counts and shares take in part of that weight."]}, "run_times": {"this_property": ["Our DFT code, r²SCAN+rVV10 single point with density of states (8 atoms, 5×5×5 k-mesh, 10×10×10 k-mesh for the density of states): 14 s on 16 vCPUs (AMD EPYC)."]}}